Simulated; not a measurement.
{"formula": "NiScPa2S5", "space_group": "Cmc2_1", "property": "relaxed structure and formation energy", "method": {"name": "r²SCAN", "program": "dft", "known_error": "On compounds of Pa to Cm in our tests, with or without rVV10, it missed over 50 measured formation enthalpies by 0.07 to 0.08 eV per atom and 147 volumes by 2.2% on average. Its competing phases and elements may have used any of our builds. Put on one zero, their energies agreed within 0.13 meV per atom in nine of ten, but about one magnetic run in fifty ended in another state."}, "notes": ["A learned potential took the relaxation's first steps, and DFT finished it. No distortion of lower symmetry was looked for, except any that an order of spins or orbitals brings, so the crystal may be unstable against one.", "The values with spin–orbit coupling rest on a further run, with no atom moved and the spins started along c. All the others leave it out. With Pa to Cm we haven't tested the coupling's effect on the formation energy against measurement, and it can differ much between functionals and between programs.", "The hull is built from a list of measured and predicted phases of these elements, in the same method. Most of those were relaxed by a learned potential and then loosely by DFT, which in a few left the potential's cell as it was.", "In our tests the cohesive energies of 22 transition metals missed by 0.4 eV per atom on average, and a compound carries its elements' errors in proportion.", "In our tests the cohesive energies of Th to Cm missed by up to 1 eV per atom.", "The states at the Fermi level are averaged over about 0.1 eV.", "A label such as Pa1 counts that element's sites, in the structure's order.", "Our list of phases has no other structure of this formula, so none was compared.", "Few compounds of Pa have been made, so a missing competing phase is likelier than usual.", "A partly filled 5f shell has several states in r²SCAN, and a calculation can end in one that is up to 0.1 eV per atom above the lowest, with another gap and another ranking of the magnetic orders. In our tests, r²SCAN's volumes for metals with moments on uranium, plutonium or americium ran from 6% too small to 15% too large.", "Protactinium has no stable isotope, so this crystal is radioactive.", "DFT can miss strong correlation in the 5f bands of protactinium, so the real states at the Fermi level may be quite different.", "r²SCAN can give a metal moments that are too large, or that the real one lacks, and can choose the wrong order."], "caution": "Some of these results are doubtful; see the notes after them.", "structure": {"cell": {"a": 3.665, "b": 15.814, "c": 11.587}, "sites": [["Ni", "4a", 0, 0.0547, 0], ["Sc", "4a", 0, 0.325, 0.3942], ["Pa", "4a", 0, 0.3803, 0.7174], ["Pa", "4a", 0, 0.3883, 0.0688], ["S", "4a", 0, 0.0051, 0.667], ["S", "4a", 0, 0.1602, 0.3954], ["S", "4a", 0, 0.1895, 0.0517], ["S", "4a", 0, 0.1953, 0.7343], ["S", "4a", 0, 0.4856, 0.4026]], "relaxed_in": "r²SCAN", "before_relaxation": {"source": "a calculated one from the Alexandria database", "space_group": "Cmc2_1", "cell": {"a": 3.688, "b": 15.721, "c": 11.503}, "sites": [["Ni", "4a", 0, 0.0547, 0], ["Sc", "4a", 0, 0.3232, 0.3959], ["Pa", "4a", 0, 0.3809, 0.7198], ["Pa", "4a", 0, 0.3879, 0.0701], ["S", "4a", 0, 0.0055, 0.6696], ["S", "4a", 0, 0.1577, 0.3968], ["S", "4a", 0, 0.1907, 0.0552], ["S", "4a", 0, 0.1953, 0.7354], ["S", "4a", 0, 0.4857, 0.4023]]}}, "values": {"formation_energy_eV_per_atom": -1.771, "energy_above_hull_meV_per_atom": 24, "cohesive_energy_eV_per_atom": 5.79, "band_gap_eV": 0.0, "states_at_fermi_level_per_eV_per_atom": 0.48, "unenhanced_sommerfeld_coefficient_mJ_per_K2_per_mol_of_atoms": 1.12, "density_g_per_cm3": 7.18, "volume_Å3_per_atom": 18.66, "magnetic_order": "ferrimagnetic", "kind_of_order_is_decided_in_this_method": false, "net_moment_μB_per_formula_unit": 0.28, "formation_energy_with_spin_orbit_eV_per_atom": -1.774, "band_gap_with_spin_orbit_eV": 0.0, "states_at_fermi_level_with_spin_orbit_per_eV_per_atom": 0.61, "dimensions_of_bonding": 3, "is_polar": true, "nearest_neighbours_Å": {"Ni–S": 2.15, "Sc–S": 2.54, "Pa–S": 2.74}, "neighbours": {"Ni": "4 S (1 at 2.15, 1 at 2.21 and 2 at 2.25 Å), 2 Sc at 2.91 Å and 4 Pa (2 at 3.28 and 2 at 3.30 Å) [NiS₄ tetrahedron, angles 100 to 114°]", "Sc": "6 S at 2.54 to 2.63 Å and 2 Ni at 2.91 Å [ScS₆ octahedron, angles 83 to 99°]", "Pa1 and Pa2": "8 S at 2.74 to 3.15 Å and 2 Ni at 3.28 to 3.30 Å", "S1": "1 Ni at 2.15 Å and 4 Pa (2 at 2.74 and 2 at 2.76 Å)", "S2": "1 Sc at 2.61 Å and 4 Pa at 2.83 Å", "S3": "1 Ni at 2.21 Å, 2 Sc at 2.60 Å and 3 Pa (2 at 2.87 and 1 at 3.15 Å)", "S4": "2 Sc at 2.63 Å (89° apart) and 3 Pa (1 at 2.93 and 2 at 2.96 Å)", "S5": "2 Ni at 2.25 Å (109° apart), 1 Sc at 2.54 Å and 2 Pa at 2.77 and 3.02 Å"}, "shortest_distances_of_other_pairs_Å": {"Ni–Ni": 3.67, "Sc–Sc": 3.67, "Pa–Pa": 3.67, "Sc–Pa": 3.85}, "lowest_mixture_of_other_formulas": [{"formula": "ScPa8S17", "space_group": "C2/m", "share_of_atoms": 0.652, "formation_energy_eV_per_atom": -1.957, "structure_is_by_analogy": true}, {"formula": "Sc2S3", "space_group": "Fddd", "share_of_atoms": 0.215, "formation_energy_eV_per_atom": -2.197, "structure_is_from": "the Materials Project"}, {"formula": "PaNi5", "space_group": "P6/mmm", "share_of_atoms": 0.129, "formation_energy_eV_per_atom": -0.355, "structure_is_by_analogy": true}, {"formula": "Ni", "share_of_atoms": 0.004}], "energy_above_that_mixture_meV_per_atom": 24}, "notes_on_the_results": {"notes": ["Through its 4 S, Ni shares edges with 2 Sc and 4 Pa, and corners with 2 Ni (Ni–S–Ni 109°) and 3 Pa. Through its 6 S, Sc shares edges with 2 Ni, 2 Sc and 6 Pa, and corners with 6 Pa. Through its 8 S, Pa1 shares faces with 3 Pa, edges with 2 Ni, 3 Sc and 3 Pa, and corners with 2 Ni, 3 Sc and 4 Pa. Through its 8 S, Pa2 shares faces with 3 Pa, edges with 2 Ni, 3 Sc and 3 Pa, and corners with 1 Ni, 3 Sc and 4 Pa.", "The formation energy is relative to ferromagnetic fcc Ni, hcp Sc (ferromagnetic in r²SCAN, unlike the real metal; the moments lower that metal by about 40 meV per Sc atom), tetragonal Pa and orthorhombic S₈.", "The relaxed crystal is itself among the listed phases, one from Alexandria.", "The moments on protactinium are the spins alone, without the orbital moment, which opposes the spin and is usually as large or larger. The real moments on protactinium, and their order, may be quite different, and in many such metals they vanish.", "The magnetic order is undecided, since the lowest states are too close to rank with confidence."]}, "run_times": {"relaxation_and_ground_state": ["The learned potential PET-OMat, first guess at the structure, which DFT may not use (18 atoms): 14 s on 4 vCPUs (AMD EPYC).", "r²SCAN single point, 2 runs (18 atoms): 63 s (120 k-points, light settings) and 78 s (40 k-points, spin-polarised) on 4 vCPUs (Intel Xeon).", "r²SCAN single point, 14 runs (spin-polarised): from 11 s (18 atoms, 120 k-points, light settings) to 54 s (18 atoms, 375 k-points) on 16 vCPUs, summing to 6.2 min.", "r²SCAN relaxation, 2 runs (18 atoms, spin-polarised): 43 s (120 k-points, 6 steps) and 2.9 min (375 k-points, 4 steps) on 16 vCPUs.", "r²SCAN single point, 3 runs (spin-polarised, light settings): from 2.5 min (36 atoms, 72 k-points) to 24 min (72 atoms, 36 k-points) on 16 vCPUs, summing to 30 min.", "r²SCAN single point with band energies (18 atoms, 375 k-points, bands at 150 k-points, spin-polarised): 69 s on 16 vCPUs (AMD EPYC).", "r²SCAN single point with density of states (18 atoms, 81 k-points, 648-point k-mesh for the density of states, spin-polarised): 30 s on 16 vCPUs (AMD EPYC).", "r²SCAN+SOC single point with density of states (18 atoms, 81 k-points, 648-point k-mesh for the density of states): 1.8 min on 16 vCPUs (AMD EPYC).", "Together these used 12 vCPU-hours."]}}